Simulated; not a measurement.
{"formula": "V3Cr2Ga", "space_group": "P4/mmm", "property": "magnetic ordering temperature, exchange couplings and magnons", "method": {"name": "r²SCAN linear response, with a classical Monte Carlo", "program": "The DFT code and UppASD 6.0.2"}, "notes": ["The spins are turned slightly, with all the electrons free to relax, and the energy is mapped on E = −Σ J e·e over pairs of unit vectors, so a positive J favours parallel spins.", "The Curie–Weiss temperature is much rougher than an ordering temperature, and can have the wrong sign where couplings compete.", "A coupling's neighbours are the number of such pairs that an atom of its first site has, on average.", "An element's sites are numbered as they come in the structure.", "The remaining notes are on the crystal's structure and ground state.", "r²SCAN puts the magnetic metals Cr, Fe and Co too low in energy beside many of their compounds, so one that has been made can seem unstable, most of all where that element is among its competing phases.", "r²SCAN can give a metal moments that are too large, or that the real one lacks, and can choose the wrong order."], "caution": "Some of these results are doubtful; see the notes after them.", "values": {"neel_temperature_K": 1380, "mean_field_temperature_K": 2060, "curie_weiss_temperature_K": -4280, "model_keeps_the_order": true, "magnon_bandwidth_meV": 776, "fastest_magnon_speed_km_per_s": 180, "slowest_magnon_speed_km_per_s": 140, "mean_spins_with_what_they_induce_μB": {"V1": 1.27, "V2": 1.53, "Cr": 1.55}, "chief_couplings": [{"pair": "V2–Cr", "distance_Å": 2.52, "neighbours": 4, "spins": "opposed", "J_meV": -118.5}, {"pair": "V1–Cr", "distance_Å": 2.6, "neighbours": 8, "spins": "opposed", "J_meV": -83.0}, {"pair": "V1–V2", "distance_Å": 2.78, "neighbours": 2, "spins": "parallel", "J_meV": -55.9}, {"pair": "Cr–Cr", "distance_Å": 2.93, "neighbours": 1, "spins": "parallel", "J_meV": -12.2}, {"pair": "Cr–Cr", "distance_Å": 3.04, "neighbours": 4, "spins": "parallel", "J_meV": -23.7}, {"pair": "V1–V1", "distance_Å": 3.04, "neighbours": 4, "spins": "parallel", "J_meV": -29.5}, {"pair": "V2–V2", "distance_Å": 3.04, "neighbours": 4, "spins": "parallel", "J_meV": -18.2}, {"pair": "V2–V2", "distance_Å": 3.09, "neighbours": 1, "spins": "opposed", "J_meV": -46.3}, {"pair": "V2–V2", "distance_Å": 5.29, "neighbours": 4, "spins": "opposed", "J_meV": -15.4}]}, "structure": {"cell": {"a": 3.037, "c": 8.658}, "sites": [["V", "1a", 0, 0, 0], ["V", "2g", 0, 0, 0.3213], ["Cr", "2h", 0.5, 0.5, 0.169], ["Ga", "1d", 0.5, 0.5, 0.5]], "relaxed_in": "r²SCAN", "starting_structure": "a calculated one from the Alexandria database"}, "ground_state": {"method": "r²SCAN", "program": "dft", "energy_above_hull_meV_per_atom": 87, "magnetic_order": "antiferromagnetic"}, "notes_on_the_results": {"notes": ["The state that began with all its spins parallel has lost its moments, and lies 26 meV per spin above this order in r²SCAN, which is far less than parallel spins do in the model. So its spins don't follow the model, and none of these values can be relied on.", "In this calculation it is a metal.", "All of one atom's couplings add up to: V1 +404, V2 +478, Cr +637 meV. In such a sum each counts as positive where it favours this order. The model fades them out between 12 and 24 Å, and each sum is of the faded ones, though the chief couplings are given whole. In the model, parallel spins lie 820 meV per spin above this order, with the structure held.", "In the model this order is stable against every small turn, so no spiral, canting or other order lies lower.", "Couplings that oppose this order cancel 37% of those that favour it. The Monte Carlo's figure is sensitive to errors in that share.", "The magnons are from linear spin-wave theory without anisotropy. The higher magnons would be broadened by the electrons' spin flips.", "The response is on a k-mesh of 768 points, with a smearing of 0.1 eV.", "A metal's distant couplings converge slowly. In our test on 142 metals of up to 16 atoms, by the force theorem, a k-mesh 1.5 times as fine, with the couplings faded out by 36 Å, changed the mean-field temperature by a median 1%. It changed those stiffnesses and magnon speeds that we would give as values by a median 3%, and one in ten by over 14%, and it reversed the order's stability against small turns in 9 of the metals."]}, "run_times": {"this_property": ["r²SCAN single point (12 atoms, 98 k-points, spin-polarised, light settings): 8 s on 4 vCPUs (AMD EPYC).", "r²SCAN single point with exchange couplings (12 atoms, 768 k-points, spin-polarised): 8.8 min on 16 vCPUs (Intel Xeon).", "UppASD, classical Heisenberg Monte Carlo temperature scan with the model's ground state and spin waves (10 spins and 18,156 couplings per cell, supercells of some thousands of spins): 24 min on 4 vCPUs (AMD EPYC).", "Together these used 3.9 vCPU-hours."]}}